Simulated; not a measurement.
{"formula": "Zr3PtAl3Ge2", "space_group": "P-62m", "property": "orbital make-up of the electronic states", "method": {"name": "r²SCAN, with Löwdin's projections of the states", "program": "our DFT code", "known_error": "In our tests on 61 crystals, our DFT code and VASP agreed within 0.05 eV on a centre and 1 point on a share nine times in ten, but another choice of orbitals often changes a share by 10 to 60% of itself, and typically moves a centre by 0.1 eV, or by 0.3 for an early metal's d and 0.7 for a metal's p."}, "notes": ["Our DFT code projects the states on free atoms' orbitals, made orthogonal by Löwdin's method, and our own script averages over energy, so counts and shares are approximate.", "A shell's centre is the mean energy of the middle 80% of its filled states, over all its element's atoms, and its marks are the means around their 10% and 90% points. Its count includes its share of the bonds, so a formally empty shell has one too.", "Energies are from the Fermi level, and states are counted down to −12 eV, or −17 for Zr 4d, Al 3p, Ge 4s and Ge 4p. A shell may have gaps between its marks, so its centre is a mean and needn't be a level. Weight in a distant band can pull a mark far out, and the centre too.", "Densities of states are of both spins, and are converged to about 5%, except beside narrow peaks and in dips. Those at the Fermi level are averaged over about 0.1 eV, so beside a steep edge they take in its tail.", "The rest of the states lies in shells that aren't named, such as most elements' outer s, or in no orbital, as between the atoms. Most metals' empty p shells aren't projected on, so their neighbours' counts and shares take in part of that weight.", "These states are calculated without spin–orbit coupling, which would split Pt 5d."], "values": {"filled_shells": {"Zr 4d": {"electrons_per_atom": 3.2, "centre_eV": -2.43, "lower_mark_eV": -6.6, "upper_mark_eV": -0.2}, "Pt 5d": {"electrons_per_atom": 8.9, "centre_eV": -4.86, "lower_mark_eV": -6.3, "upper_mark_eV": -2.8}, "Al 3p": {"electrons_per_atom": 2.2, "centre_eV": -4.12, "lower_mark_eV": -9.1, "upper_mark_eV": -0.9}, "Ge 4s": {"electrons_per_atom": 1.2, "centre_eV": -9.72, "lower_mark_eV": -10.9, "upper_mark_eV": -5.9}, "Ge 4p": {"electrons_per_atom": 3.0, "centre_eV": -3.69, "lower_mark_eV": -6.4, "upper_mark_eV": -1.8}}, "states_at_the_fermi_level_per_eV_per_atom": 0.63, "mean_states_per_eV_per_atom_in_ranges_from_the_fermi_level": {"−1.5 to 0 eV": 0.41, "−0.3 to 0 eV": 0.8, "0 to 0.3 eV": 0.67, "0 to 1.5 eV": 0.51}, "shares_at_the_fermi_level_percent": {"Zr 4d": 69, "Al 3p": 11, "Pt 5d": 7, "Ge 4p": 5, "the rest": 8}, "states_at_the_fermi_level_per_eV_per_atom_of_its_element": {"Zr 4d": 1.29, "Pt 5d": 0.4, "Al 3p": 0.21, "Ge 4s": 0.01, "Ge 4p": 0.13}}, "structure": {"cell": {"a": 6.843, "c": 3.902}, "sites": [["Zr", "3f", 0.4053, 0, 0], ["Pt", "1a", 0, 0, 0], ["Al", "3g", 0.7565, 0, 0.5], ["Ge", "2d", "1/3", "2/3", 0.5]], "relaxed_in": "r²SCAN", "starting_structure": "a calculated one from the Alexandria database"}, "ground_state": {"method": "r²SCAN", "program": "our DFT code", "energy_above_hull_meV_per_atom": 82, "magnetic_order": "none"}, "notes_on_the_results": {"notes": ["Within 1.5 eV of the Fermi level the density of states, per eV and atom and averaged over about 0.1 eV, is highest (0.84) at −0.15 eV. It stays above half of that from −0.47 to +0.28 eV. Within 1.5 eV of the Fermi level it is lowest (0.22) at +0.45 eV."]}, "run_times": {"this_property": ["Our DFT code, r²SCAN single point with density of states (9 atoms, 324 k-points, 2,057-point k-mesh for the density of states): 44 s on 4 vCPUs (AMD EPYC)."]}}